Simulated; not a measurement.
{"formula": "HfNiGa", "space_group": "P-62m", "property": "surface energy and work function", "of": {"face": "(1 1 -2 0)", "terminations": ["2 Ga, with 3 Ni at 0.89 Å beneath it as cut", "Ga, with 2 Hf at 0.41 Å beneath it as cut"]}, "method": {"name": "r²SCAN on a slab", "program": "dft", "known_error": "In our r²SCAN tests, work functions were 0.2 eV too low on average and up to 0.7 (37 faces of 16 crystals), and five elements' mean surface energies within 21% of measurement; compounds' are untested."}, "notes": ["The slab has no spin, so any moment that Ni would take up at the face is left out.", "The surface stress is rough: in our test on one face of a metal, it went from 0.8 to 1.9 N/m with the mesh and the thickness.", "The cut breaks 25.0 Hf–Ga (2.86 to 2.94 Å), 12.5 Hf–Ni (2.68 to 2.74 Å) and 10.0 Ni–Ga (2.56 Å) bonds per nm², for the two new faces together.", "The slab's two sides differ, so its energy and stress are their means, and any pair of numbers is in the order of the terminations.", "The slab is bare and stoichiometric. A learned potential (PET-OMat) chose its cut and starting positions, from which r²SCAN relaxed it, with its middle held. A reconstruction may have been missed, and no other thickness was tried.", "The values leave out spin–orbit coupling."], "structure": {"cell": {"a": 6.822, "c": 3.386}, "sites": [["Hf", "3f", 0.4018, 0, 0], ["Ni", "1a", 0, 0, 0], ["Ni", "2d", "1/3", "2/3", 0.5], ["Ga", "3g", 0.7396, 0, 0.5]], "relaxed_in": "r²SCAN", "starting_structure": "a calculated one from the Materials Project", "slab": {"atoms": 36, "thickness_A": 13.6, "surface_cell": {"a": 3.39, "b": 11.82, "gamma": 90.0}}}, "values": {"mean_surface_energy_J_per_m2": 2.22, "work_function_eV": [4.56, 3.99], "mean_tensile_surface_stress_averaged_over_directions_N_per_m": 2.2, "outer_atoms_move_out_from_slab_middle_A": [{"Ga": -0.12}, {"Ga": 0.04}]}, "ground_state": {"method": "r²SCAN", "program": "dft", "energy_above_hull_meV_per_atom": 0, "magnetic_order": "none"}, "notes_on_the_results": {"notes": ["Another cut of this face gives 2.32 J/m², as the mean of its two sides."]}, "run_times": {"this_property": ["The learned potential PET-OMat, first guess at the structure, which DFT may not use (9 atoms): 9 s on 4 vCPUs (Intel Xeon).", "The learned potential PET-OMat, screening and relaxations of candidate slabs, 3 runs (at most 112 atoms): from 69 s (1 face) to 5.4 min (9 faces) on 16 vCPUs (AMD EPYC), summing to 8.3 min.", "r²SCAN relaxation in a fixed cell, 4 runs (cell with vacuum): from 63 s (27 atoms, 66 k-points, 5 steps) to 3.9 min (72 atoms, 24 k-points, 6 steps) on 16 vCPUs, summing to 9.6 min.", "r²SCAN relaxation in a fixed cell (36 atoms, 44 k-points, cell with vacuum, 5 steps): 6.0 min on 4 vCPUs (Intel Xeon 6975P-C).", "r²SCAN single point, 5 runs: from 67 s (9 atoms, 1,520 k-points) to 7.3 min (45 atoms, 64 k-points, cell with vacuum) on 4 vCPUs, summing to 21 min.", "r²SCAN single point, 5 runs: from 66 s (18 atoms, 704 k-points) to 4.1 min (72 atoms, 40 k-points, cell with vacuum) on 16 vCPUs (AMD EPYC), summing to 12 min.", "Together these used 9.7 vCPU-hours.", "These runs were for 5 cuts of its faces together."]}}